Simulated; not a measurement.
{"formula": "BaEr2NiO5", "space_group": "Immm", "property": "infrared spectrum", "method": {"name": "r²SCAN+U (U = 2.4 eV on Ni), from the harmonic vibrations at Γ and the Born charges, with those charges from Berry phases, and with the electronic permittivity in HSE06", "program": "our DFT code", "known_error": "In our tests of r²SCAN on 200 measured infrared and Raman lines of 41 crystals, half of the frequencies were within 1.6% and nine in ten within 7%, soft ones worst, but no intensity was compared with a measurement; none of those tests used our PAW files with 4f in the core or was on a magnet."}, "notes": ["By symmetry, the optical modes are 3Ag + B1g + 2B2g + 3B3g, seen in Raman spectra alone; 5B1u + 5B2u + 4B3u, seen in infrared spectra alone; and Au, seen in neither.", "Only a few kinds of bond are examined in naming a mode's motion, so it may also stretch others.", "The magnetic order has less symmetry than the atoms, and the modes are averaged over its domains, so any splitting that it causes is left out.", "The lines are at their harmonic, transverse frequencies. Stability away from Γ wasn't calculated. Intensities are areas, averaged over directions and for a mole of the formula as it's written. A relative one has the largest as 100, and is null where symmetry forbids the line. Brackets give the direction of the field that is absorbed. Only the main shares of the kinetic energy are given.", "The remaining notes are on the crystal's structure and ground state.", "Er is calculated as trivalent, with its 4f electrons held in the core, so their moment and levels are left out. Its PAW file is pslibrary's, regenerated with an added f projector that was set by agreement with VASP.", "In our tests on oxides of divalent Mn or Ni, the gap in r²SCAN with a U was mostly too narrow, by up to 1.8 eV.", "r²SCAN+U can choose the wrong magnetic order, or give one to a crystal that really has none."], "caution": "Some of these results are doubtful; see the notes after them.", "structure": {"cell": {"a": 3.748, "b": 5.708, "c": 11.239}, "sites": [["Ba", "2a", 0, 0, 0], ["Er", "4j", 0.5, 0, 0.297], ["Ni", "2c", 0.5, 0.5, 0], ["O", "2d", 0.5, 0, 0.5], ["O", "8l", 0, 0.2395, 0.3491]], "relaxed_in": "r²SCAN+U (U = 2.4 eV on Ni)", "starting_structure": "a measured one from the Crystallography Open Database"}, "values": {"infrared_active_lines": 14, "strongest_line_cm-1": 317, "its_intensity_km_per_mol": 1635, "total_intensity_km_per_mol": 6237, "highest_polar_longitudinal_frequency_cm-1": 827, "lines": [{"frequency_cm-1": 53, "symmetry": "B3u (∥ a)", "relative_intensity": 4, "raman_active": false, "kinetic_energy": "Ba 77%, Er 19%"}, {"frequency_cm-1": 100, "symmetry": "B2u (∥ b)", "relative_intensity": 0, "raman_active": false, "kinetic_energy": "Er 32%, Ba 32%, Ni 30%"}, {"frequency_cm-1": 109, "symmetry": "B1u (∥ c)", "relative_intensity": 4, "raman_active": false, "kinetic_energy": "Ba 73%"}, {"frequency_cm-1": 112, "symmetry": "B2g", "relative_intensity": null, "raman_active": true, "kinetic_energy": "Er 100%"}, {"frequency_cm-1": 125, "symmetry": "B2u (∥ b)", "relative_intensity": 14, "raman_active": false, "kinetic_energy": "O 43%, Ba 37%, Ni 19%"}, {"frequency_cm-1": 166, "symmetry": "B3g", "relative_intensity": null, "raman_active": true, "kinetic_energy": "O 85%, Er 15%"}, {"frequency_cm-1": 172, "symmetry": "Ag", "relative_intensity": null, "raman_active": true, "kinetic_energy": "Er 100%"}, {"frequency_cm-1": 176, "symmetry": "B3u (∥ a)", "relative_intensity": 40, "raman_active": false, "kinetic_energy": "Ni 41%, O 33%, Er 26%"}, {"frequency_cm-1": 189, "symmetry": "B2u (∥ b)", "relative_intensity": 0, "raman_active": false, "kinetic_energy": "O 64%, Ni 28%"}, {"frequency_cm-1": 201, "symmetry": "B3g", "relative_intensity": null, "raman_active": true, "kinetic_energy": "Er 84%, O 16%"}, {"frequency_cm-1": 212, "symmetry": "B1u (∥ c)", "relative_intensity": 14, "raman_active": false, "kinetic_energy": "Ni 77%", "motion": "stretches Ni–O"}, {"frequency_cm-1": 243, "symmetry": "Au", "relative_intensity": null, "raman_active": false, "kinetic_energy": "O 100%"}, {"frequency_cm-1": 268, "symmetry": "B2u (∥ b)", "relative_intensity": 67, "raman_active": false, "kinetic_energy": "O 75%"}, {"frequency_cm-1": 306, "symmetry": "B3u (∥ a)", "relative_intensity": 54, "raman_active": false, "kinetic_energy": "O 69%, Ni 30%"}, {"frequency_cm-1": 317, "symmetry": "B1u (∥ c)", "relative_intensity": 100, "raman_active": false, "kinetic_energy": "O 76%, Er 23%"}, {"frequency_cm-1": 323, "symmetry": "B2g", "relative_intensity": null, "raman_active": true, "kinetic_energy": "O 100%"}, {"frequency_cm-1": 343, "symmetry": "B1g", "relative_intensity": null, "raman_active": true, "kinetic_energy": "O 100%"}, {"frequency_cm-1": 393, "symmetry": "B2u (∥ b)", "relative_intensity": 44, "raman_active": false, "kinetic_energy": "O 97%", "motion": "stretches Ni–O"}, {"frequency_cm-1": 417, "symmetry": "B1u (∥ c)", "relative_intensity": 15, "raman_active": false, "kinetic_energy": "O 99%"}, {"frequency_cm-1": 435, "symmetry": "Ag", "relative_intensity": null, "raman_active": true, "kinetic_energy": "O 100%"}, {"frequency_cm-1": 449, "symmetry": "B3g", "relative_intensity": null, "raman_active": true, "kinetic_energy": "O 100%", "motion": "stretches Ni–O"}, {"frequency_cm-1": 549, "symmetry": "Ag", "relative_intensity": null, "raman_active": true, "kinetic_energy": "O 100%", "motion": "stretches Ni–O"}, {"frequency_cm-1": 582, "symmetry": "B1u (∥ c)", "relative_intensity": 4, "raman_active": false, "kinetic_energy": "O 100%"}, {"frequency_cm-1": 796, "symmetry": "B3u (∥ a)", "relative_intensity": 21, "raman_active": false, "kinetic_energy": "O 82%, Ni 18%", "motion": "stretches Ni–O"}]}, "ground_state": {"method": "r²SCAN+U", "program": "our DFT code", "energy_above_hull_meV_per_atom": 12, "magnetic_order_without_4f_moments": "antiferromagnetic"}, "notes_on_the_results": {"notes": ["The field's k-mesh was a little too coarse. So HSE06's response is corrected by half of the change that PBEsol+U shows from that mesh to a converged one, since HSE06's electronic permittivity changed by about that share in our tests. Uncorrected, the mean electronic permittivity is 4.09. In our tests HSE06's electronic permittivity was 5% below the measured one in MnO, and 7 to 25% below PBEsol+U's in four oxides.", "The Born charges, as means over directions and each element's atoms, are 2.86 for Ba, 3.66 for Er, 1.84 for Ni and −2.40 for O. A line's dipole needn't follow from the mean Born charges, since their principal values run from −2.94 to −1.72 for O."]}, "run_times": {"this_property": ["Our DFT code, r²SCAN+U finite-difference Γ-point phonons with their ground state (18 atoms, 36 k-points, spin-polarised): 17 min on 16 vCPUs (Intel Xeon).", "Our DFT code, r²SCAN+U single point with Berry-phase polarisation, 16 runs (18 atoms, 4×4×4 k-mesh, spin-polarised): 7 to 40 s each on 16 vCPUs, summing to 6.1 min.", "Our DFT code, HSE06 single point (18 atoms, 16 k-points, spin-polarised): 2.7 min on 16 vCPUs (Intel Xeon).", "Our DFT code, HSE06 DFPT permittivity and Born charges with their ground state (18 atoms, 16 k-points, spin-polarised): 14 min on 16 vCPUs (AMD EPYC).", "Our DFT code, PBEsol+U single point (18 atoms, 36 k-points, spin-polarised): 14 s on 4 vCPUs (AMD EPYC).", "Our DFT code, PBEsol+U single point (18 atoms, 180 k-points, spin-polarised): 29 s on 16 vCPUs (Intel Xeon).", "Our DFT code, PBEsol+U single point with band energies, 2 runs (18 atoms, 180 k-points, spin-polarised): 32 s (bands at 20 k-points) and 65 s (bands at 89 k-points) on 16 vCPUs (Intel Xeon).", "Our DFT code, PBEsol+U DFPT permittivity and Born charges with their ground state, 2 runs (18 atoms, spin-polarised): 29 s (16 k-points) and 5.8 min (4×4×4 k-mesh, 4×4×4 k-mesh for the field's response in a reduced basis) on 16 vCPUs.", "Together these used 13 vCPU-hours."]}}